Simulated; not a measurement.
{"step": "Si–H → bare Si + H in a nearby bond, in a cell of charge +1", "site": "a dangling bond on Si, backed by one Ge, one O and one Si", "place": "0.7 Å into the Si₀.₅Ge₀.₅ from interface 2, strained Si₀.₅Ge₀.₅(001) under SiO₂", "stack": "SiO₂ on strained Si₀.₅Ge₀.₅(001)", "series": ["H that leaves one passivated site, to end in a nearby bond (at H111, a dangling bond on Si, backed by one Ge, one O and one Si) in a stack of SiO₂ on strained Si₀.₅Ge₀.₅(001), by the charge", "the step X–H → bare X + H in a nearby bond, in a cell of charge +1 (X is the site's own atom), at the dangling bonds in a stack of SiO₂ on strained Si₀.₅Ge₀.₅(001)", "X–H → bare X + H in a nearby bond, in a cell of charge +1 (X is the site's own atom), at the dangling bond that H111 leaves in a stack of SiO₂ on Si(001) (model 3), and in stacks of the same bonding, by the channel's share of Ge"], "model": "The clean cell has 208 atoms and is 10.9 × 10.9 Å in the plane. It repeats 18 Å of Si₀.₅Ge₀.₅ and 12 Å of amorphous SiO₂, with no vacuum. In the plane the Si₀.₅Ge₀.₅ has r²SCAN's lattice constant of Si (a = 5.444 Å). The alloy is ordered, but its atoms that bond to the film's anions are all Si, and so are those that bear H. Its band edges are those of a 16-atom cell, which in r²SCAN lay within 0.06 eV (about 10% of the gap) of the mean of six random 64-atom ones. The film is one small, fully bonded network of about 2.2 g/cm³, which stands in for the glass. The channel's atoms with one, two and three bonds to O number 2, 5 and 2 at interface 1, and 2, 5 and 0 at interface 2. The cell has the bonds of a model of SiO₂ on Si(001). That is one of 48 networks that were annealed by switching bonds under a model of springs, with six H atoms on chosen sorts of site. The learned potential PET-MAD relaxed the lowest, and r²SCAN chose among eight for a low energy, a clean gap, a small field in the channel and a usual density. The cell was aged until 47 anneals and pushes with PET-MAD proposed nothing that r²SCAN put 0.01 eV lower. r²SCAN then relaxed its atoms and its period. A real interface has many local structures, and this is only one. The disorder of so small a cell leaves a built-in field of about 0.5 V/nm in the film, in HSE06, which shifts its levels with depth.", "method": "Plane-wave PAW DFT in our DFT code, with waves that fade out about a cutoff of 510 eV and end at 561, the one k-point (¼, ¼, ¼) and 0.01 eV of Gaussian smearing. A model of springs sketched routes for this step, with its possible partners and the sides from which they meet. A learned potential followed those, and proposed 4 routes. The meta-GGA r²SCAN took a single point at each one's top, and relaxed the ends of each, with all atoms free in a fixed lattice. It ran a climbing-image nudged elastic band of five inner images on 3 of them, and the one with about the lowest top is given, with a preference for the named bonds and for low ends. The screened hybrid HSE06 then relaxed that route's ends and band again. The values in the double range-separated hybrid HISS are single points on HSE06's structures. A charge's periodic images are removed by this study's own solution of Komsa and Pasquarello's model for layered dielectrics. A band edge is the bulk's in the same functional, lined up by the potential in its layer. Every functional's start, top and end were solved with a search for lower electronic states. This is one step at one site of one model, and another mechanism can be lower. The energies have no vibrations, tunnelling or temperature.", "known_errors": "Against 10 measured activation energies of H₂'s reaction with dangling bonds and of the H's loss, with zero-point terms, HSE06 was 0.35 eV off on average (16% of their size). That missed our marks, but beat predicting no change between like cases. The others' mean misses were: HISS 0.36 eV (17%), r²SCAN 0.39 eV (18%). At the Si and Ge of a channel, its barriers counted from H₂ in the gas were on average 0.33 eV too low (21%), and its energies to free an H atom 0.48 eV too high (18%). Some of the measured barriers count from H₂ dissolved in the oxide, which could move that first error by 0.1 eV (6%) either way. Those are all in Si, SiGe, SiC or SiO₂, and no other material's, passivant's or step's energy was checked. This stack's HSE06 barrier for electrons from Si₀.₅Ge₀.₅ into amorphous SiO₂, as a mean over its interfaces, is 0.70 eV (23%) under one laboratory's measurement. In 162 cases drawn at random, a wider search from another seed found a top over 0.1 eV lower in r²SCAN for 11, by up to 1.05 eV (65% of its barrier). In 124 cases, VASP's r²SCAN barrier on the same structures differed by 0.01 eV on average (0.9%).", "notes": ["In r²SCAN another route's end, with the products placed otherwise, lies 0.43 eV under this one's, so the barrier from there is that much higher.", "In HSE06, HISS and r²SCAN the start has a hole in the stack's own bands, or on atoms further from the site. Its energy then may depend on this thin cell, so no barrier or reaction energy uses it."], "conventions": "The reaction energy is the end's less the start's. Each is this route's own local minimum, with the reactants or the products side by side, and their lowest form can lie well under it. Atoms keep their numbers in the clean stack, but for added ones and the site's own H, which follow those, and z runs across the layers. Each near atom is given in one periodic image, so a bond may cross the cell's edge. An IAO charge is an atom's charge in our DFT code's intrinsic atomic orbitals. This thin cell's gap is wider than the bulk's, so it can hold a carrier on atoms that it would leave in a thick layer.", "bonds_in_HSE06": {"broken": ["Si1–H209", "Si10–Ge18"], "formed": ["Si10–H209", "Ge18–H209"]}, "reverse_barrier_eV": {"HSE06": 0.22, "HISS": 0.32, "r²SCAN": 0.21}, "eV over the neutral passivated site alone and a hole at the valence edge of Si₀.₅Ge₀.₅": {"top": {"HSE06": 2.66, "HISS": 2.76, "r²SCAN": 2.82}, "end": {"HSE06": 2.44, "HISS": 2.43, "r²SCAN": 2.61}}, "paths": {"HSE06": {"distance_along_it_angstrom": [0.0, 0.84, 1.86, 2.8, 3.66, 4.23, 4.68], "uncorrected_energy_eV": [0.0, 0.09, 0.44, 1.6, 2.25, 2.08, 2.04], "lengths_angstrom": {"Si1–H209": [1.46, 1.45, 1.46, 1.62, 2.39, 2.86, 3.09], "Si10–Ge18": [2.4, 2.4, 2.42, 2.43, 2.7, 3.04, 3.17], "Si10–H209": [3.26, 3.09, 2.64, 1.86, 1.57, 1.6, 1.6], "Ge18–H209": [4.37, 3.89, 3.13, 2.67, 1.97, 1.73, 1.71]}}, "r²SCAN": {"distance_along_it_angstrom": [0.0, 0.72, 1.44, 2.26, 3.09, 3.81, 4.8], "uncorrected_energy_eV": [0.0, 0.06, 0.24, 0.68, 1.82, 2.39, 2.19], "lengths_angstrom": {"Si1–H209": [1.46, 1.45, 1.45, 1.47, 1.74, 2.42, 3.1], "Si10–Ge18": [2.4, 2.4, 2.41, 2.43, 2.45, 2.72, 3.2], "Si10–H209": [3.28, 3.16, 2.92, 2.46, 1.74, 1.58, 1.6], "Ge18–H209": [4.41, 4.05, 3.54, 2.96, 2.52, 1.94, 1.7]}}}, "hydrogen's_vibrations_in_r²SCAN": {"moving_atoms_with_all_others_held": ["H209"], "harmonic_modes_per_cm": {"start": [613, 780, 2339], "top": ["272i", 511, 1651], "end": [412, 679, 1771]}, "zero_point_energy_to_add_eV": {"barrier": {"H": -0.097, "D": -0.069}, "reverse_barrier": {"H": -0.043, "D": -0.031}, "reaction_energy": {"H": -0.054, "D": -0.038}}}, "rates": {"about": "Estimates as (kT/h) exp(−barrier/kT), with any zero-point term above, and with no entropy or tunnelling. They are for atoms that already lie as at that end, so the supply of a reactant isn't in them. A barrier under 0.15 eV has none, nor has a path with no top between its ends, or an end that is held or that lies over a dip. The isotope ratio is from the harmonic partition functions of the modes above. An error of 0.1 eV is a factor of 18 at 125 °C, and of 6 at 400 °C.", "reverse at 125 °C": {"log10_per_second": {"HSE06": 10.7, "HISS": 9.4, "r²SCAN": 10.8}, "spread_in_decades": 1.4, "rate_over_that_with_D_for_every_moving_H": 1.6}, "reverse at 400 °C": {"log10_per_second": {"HSE06": 11.8, "HISS": 11.1, "r²SCAN": 11.9}, "spread_in_decades": 0.8, "rate_over_that_with_D_for_every_moving_H": 1.5}}, "electrons_in_HSE06": {"gap of Si₀.₅Ge₀.₅, eV": 0.74, "start": {"iao_charges": {"H209": -0.11, "Si1": 0.73, "Si10": -0.12, "Ge18": -0.03}, "hirshfeld_spins": {"Ge22": 0.02, "Ge25": 0.02, "Ge20": 0.02, "Ge33": 0.02}}, "top": {"iao_charges": {"H209": 0.02, "Si1": 0.65, "Si10": -0.03, "Ge18": 0.03}, "hirshfeld_spins": {"Si1": 0.33, "Ge18": 0.1, "Si10": 0.06, "O154": 0.05}, "localised orbitals over the valence edge of Si₀.₅Ge₀.₅": [{"eV": -0.69, "spin": "up", "filling": 1.0, "largest_shares": {"Si1": 0.16, "Ge18": 0.04, "H209": 0.04, "Si10": 0.03}}, {"eV": 0.25, "spin": "down", "filling": 0.0, "largest_shares": {"Si1": 0.19, "Ge18": 0.12, "H209": 0.09, "Ge29": 0.06}}]}, "end": {"iao_charges": {"H209": -0.09, "Si1": 0.58, "Si10": 0.03, "Ge18": 0.16}, "hirshfeld_spins": {"Si1": 0.44, "Si10": 0.07}, "localised orbitals over the valence edge of Si₀.₅Ge₀.₅": [{"eV": -0.69, "spin": "up", "filling": 1.0, "largest_shares": {"Si1": 0.26, "O154": 0.04}}, {"eV": 0.55, "spin": "down", "filling": 0.0, "largest_shares": {"Si1": 0.2, "Ge18": 0.11, "Si10": 0.1, "H209": 0.08}}]}}, "ends_in_HSE06": {"start": [{"atom": "H209", "bonds_angstrom": {"Si1": 1.458}}, {"atom": "Si1", "bonds_angstrom": {"H209": 1.458, "O154": 1.632, "Si10": 2.34, "Ge9": 2.365}, "bond_angles_degrees": [105.9, 106.3, 106.7, 107.8, 114.2, 116.1]}, {"atom": "Si10", "bonds_angstrom": {"Si1": 2.34, "Si19": 2.343, "Si4": 2.365, "Ge18": 2.402}, "bond_angles_degrees": [104.7, 106.4, 108.7, 108.9, 112.0, 115.5]}, {"atom": "Ge18", "bonds_angstrom": {"Si26": 2.395, "Si10": 2.402, "Ge29": 2.435, "Ge13": 2.439}, "bond_angles_degrees": [104.5, 109.1, 109.3, 109.5, 110.5, 113.5]}], "end": [{"atom": "H209", "bonds_angstrom": {"Si10": 1.596, "Ge18": 1.713}, "bond_angles_degrees": [147.0]}, {"atom": "Si1", "bonds_angstrom": {"O154": 1.625, "Si10": 2.276, "Ge9": 2.346}, "bond_angles_degrees": [114.5, 115.1, 123.7]}, {"atom": "Si10", "bonds_angstrom": {"H209": 1.596, "Si1": 2.276, "Si19": 2.297, "Si4": 2.358}, "bond_angles_degrees": [99.5, 102.7, 104.4, 114.5, 117.4, 118.7]}, {"atom": "Ge18", "bonds_angstrom": {"H209": 1.713, "Si26": 2.371, "Ge29": 2.406, "Ge13": 2.42}, "bond_angles_degrees": [90.2, 106.8, 109.4, 111.7, 116.8, 118.8]}]}, "near_atoms_in_HSE06_angstrom": {"start": {"H209": [-1.13, 0.8, -2.3], "Si10": [-0.25, -1.32, 0.01], "Ge18": [1.16, 0.09, 1.35], "Si1": [-1.73, -0.08, -1.31], "O187": [0.81, 1.7, -2.42], "Ge13": [2.66, 1.5, 0.04], "Ge9": [-2.93, 1.33, 0.17], "Si26": [-0.16, 1.47, 2.79], "Si2": [1.35, 2.86, -1.38], "Si4": [0.89, -2.87, -1.37], "O154": [-2.67, -1.13, -2.13], "Si19": [-1.56, -2.64, 1.43], "O161": [1.5, -2.12, -2.68], "Ge29": [2.48, -1.29, 2.87], "Si133": [0.98, 1.39, -4.0], "O202": [1.79, 0.01, -4.24], "O205": [-0.18, -4.03, -1.84], "Ge22": [-4.31, -0.03, 1.55], "O178": [-0.46, 1.17, -4.68], "Ge11": [-2.92, -3.96, -0.04], "Si129": [-3.48, -1.58, -3.46], "Si21": [3.96, 2.85, 1.46], "O156": [-3.58, 3.03, -2.38], "Si34": [1.14, 2.79, 4.23], "Si14": [5.23, -1.37, 0.12], "O185": [-4.58, -2.6, -2.83], "Si8": [-4.8, -3.08, -1.26], "Ge37": [3.91, 0.09, 4.24], "O189": [-4.14, -0.27, -4.15], "O207": [-1.97, 3.3, -4.42], "Si142": [-1.56, 2.11, -5.41]}, "top, those over 0.1 Å from the start": {"H209": [0.0, 0.0, 0.0], "Si10": [-0.26, -1.55, 0.06], "Ge18": [1.29, 0.15, 1.48], "Si1": [-2.1, -0.57, -0.97], "O187": [0.57, 1.69, -2.36], "Si2": [1.25, 2.83, -1.37], "Si4": [0.96, -2.97, -1.4], "O154": [-2.26, -0.73, -2.57], "Si19": [-1.55, -2.7, 1.61], "Ge29": [2.53, -1.37, 2.92], "Si133": [0.83, 1.37, -3.95], "O202": [1.67, 0.02, -4.16], "O178": [-0.59, 1.18, -4.66], "Si129": [-3.34, -1.44, -3.58], "O185": [-4.31, -2.4, -2.71], "Si8": [-4.68, -3.0, -1.21], "O189": [-4.19, -0.23, -4.24], "O207": [-2.03, 3.39, -4.5]}, "end, those over 0.1 Å from the start": {"H209": [0.59, -0.47, 0.35], "Si10": [-0.42, -1.63, -0.08], "Ge18": [1.44, 0.3, 1.62], "Si1": [-2.17, -0.53, -1.03], "O187": [0.59, 1.68, -2.35], "Ge13": [2.72, 1.56, 0.01], "Si2": [1.25, 2.83, -1.36], "Si4": [0.91, -3.02, -1.43], "O154": [-2.28, -0.68, -2.65], "Si19": [-1.54, -2.73, 1.61], "Ge29": [2.56, -1.36, 2.95], "Si133": [0.83, 1.36, -3.93], "O202": [1.66, 0.0, -4.15], "O205": [-0.12, -4.2, -1.92], "O178": [-0.6, 1.17, -4.65], "Si129": [-3.36, -1.43, -3.6], "O156": [-3.57, 2.95, -2.44], "O185": [-4.3, -2.4, -2.7], "Si8": [-4.66, -3.0, -1.21], "O189": [-4.25, -0.26, -4.27], "O207": [-2.04, 3.38, -4.51]}}, "other_routes_in_r²SCAN": ["Its top lies 0.09 eV over the given one's.", "Its top lies 0.22 eV over the given one's."], "run_times": ["r²SCAN relaxation in our DFT code (208 atoms): 57 s on 16 vCPUs (AMD EPYC).", "r²SCAN single point with a search for lower states in our DFT code, 4 runs (208 atoms): 113 to 355 s each on 16 vCPUs (AMD EPYC, Intel Xeon).", "sketches of the reaction's routes from a model of springs, 2 runs: 4 to 5 s each on 2 vCPUs (AMD EPYC).", "searches for saddles and their ends with a learned potential, and not DFT, 2 runs (208 atoms): 16 to 29 s each on one shared H100.", "r²SCAN single point in our DFT code, 12 runs (208 atoms): 68 to 231 s each on 16 vCPUs (AMD EPYC 9755, AMD EPYC 9R45, Intel Xeon, Intel Xeon 6975P-C, Intel Xeon Platinum 8259CL, Intel Xeon Platinum 8488C).", "r²SCAN relaxation of a reaction's end in our DFT code, 24 runs (208 atoms): 154 to 587 s each on 16 vCPUs (AMD EPYC, AMD EPYC 9755, Intel Xeon, Intel Xeon 6975P-C).", "r²SCAN elastic band in our DFT code, 7 runs (208 atoms): 1,864 to 2,456 s each on 32 vCPUs (AMD EPYC 9755).", "HSE06 relaxation in our DFT code (208 atoms): 292 s on 16 vCPUs (AMD EPYC).", "HSE06 single point with a search for lower states in our DFT code (208 atoms): 31 s on one H200.", "HSE06 relaxation of a reaction's end in our DFT code (208 atoms): 843 s on 16 vCPUs (Intel Xeon).", "HSE06 relaxation of a reaction's end in our DFT code (208 atoms): 21 s on one H100.", "HSE06 elastic band in our DFT code (208 atoms): 196 s on one H100.", "HSE06 single point with a search for lower states in our DFT code, 3 runs (208 atoms): 36 to 39 s each on one H100.", "HISS single point with a search for lower states in our DFT code, 4 runs (208 atoms): 48 to 64 s each on one H100.", "r²SCAN displacements of hydrogen in our DFT code, 3 runs (208 atoms): 510 to 875 s each on 16 vCPUs (Intel Xeon).", "search of the reaction's routes with the learned potential PET-MAD (208 atoms): 792 s on 16 vCPUs (AMD EPYC)."]}